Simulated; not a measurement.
{"formula": "CaCu3O4", "space_group": "Pm-3n", "property": "magnetic ordering temperature, exchange couplings and magnons", "method": {"name": "r²SCAN linear response, with a classical Monte Carlo", "program": "The DFT code and UppASD 6.0.2", "known_error": "On insulators it came within a fifth of the measured ordering temperature for 10 of 16 in our first test, but within a quarter for only 3 of 11 in a second, where it gave 0.5 to 5 times the measured one."}, "notes": ["These values belong to the calculated collinear order, which may well not be the real one, and another order would have others.", "The spins are turned slightly, with all the electrons free to relax, and the energy is mapped on E = −Σ J e·e over pairs of unit vectors, so a positive J favours parallel spins.", "The response is on a k-mesh of 108 points, with 332 empty bands and a smearing of 0.05 eV.", "The model leaves out anisotropy, which can hold a collinear order against a small gain.", "The Curie–Weiss temperature is much rougher than an ordering temperature, and can have the wrong sign where couplings compete.", "A coupling's neighbours are the number of such pairs that an atom of its first site has, on average.", "With the same couplings, quantum spins S would have mean-field and Curie–Weiss temperatures (S + 1)/S times as large as these classical ones.", "On Cu, r²SCAN's magnons are probably too high, as Sr₂CuO₂Cl₂'s are by over half.", "The remaining notes are on the crystal's structure and ground state.", "r²SCAN can choose the wrong magnetic order, or give one to a crystal that really has none."], "caution": "Some of these results are doubtful; see the notes after them.", "structure": {"cell": {"a": 5.544}, "sites": [["Ca", "2a", 0, 0, 0], ["Cu", "6c", 0.25, 0, 0.5], ["O", "8e", 0.25, 0.25, 0.25]], "relaxed_in": "r²SCAN", "starting_structure": "a calculated one from the Materials Project"}, "values": {"neel_temperature_K": null, "mean_field_temperature_K": null, "curie_weiss_temperature_K": -262, "model_keeps_the_order": false, "magnon_bandwidth_meV": null, "mean_spins_with_what_they_induce_μB": {"Cu": 0.72}, "chief_couplings": [{"pair": "Cu–Cu", "distance_Å": 2.77, "neighbours": 0.667, "spins": "parallel", "J_meV": 7.4}, {"pair": "Cu–Cu", "distance_Å": 2.77, "neighbours": 1.33, "spins": "half opposed", "J_meV": -1.2}, {"pair": "Cu–Cu", "distance_Å": 3.4, "neighbours": 5.33, "spins": "half opposed", "J_meV": -9.9}, {"pair": "Cu–Cu", "distance_Å": 3.4, "neighbours": 2.67, "spins": "opposed", "J_meV": -5.1}, {"pair": "Cu–Cu", "distance_Å": 5.19, "neighbours": 16, "spins": "33% opposed", "J_meV": {"from": 0.1, "to": 2.7}}, {"pair": "Cu–Cu", "distance_Å": 5.54, "neighbours": 6, "spins": "67% opposed", "J_meV": {"from": -8.6, "to": -0.2}}, {"pair": "Cu–Cu", "distance_Å": 6.2, "neighbours": 8, "spins": "67% opposed", "J_meV": {"from": -2.3, "to": 2.3}}, {"pair": "Cu–Cu", "distance_Å": 7.59, "neighbours": 16, "spins": "33% opposed", "J_meV": {"from": -0.2, "to": 1.1}}]}, "ground_state": {"method": "r²SCAN", "program": "dft", "energy_above_hull_meV_per_atom": 0, "magnetic_order": "antiferromagnetic"}, "notes_on_the_results": {"notes": ["In this calculation it is an insulator.", "All of one atom's couplings add up to: Cu +35.5 meV. In such a sum each counts as positive where it favours this order. The model fades them out between 7 and 14 Å, and each sum is of the faded ones, though the chief couplings are given whole. Pairs that the crystal's symmetry relates have different couplings in this order, which no Heisenberg model would give. The order also strains the cell, so the pairs' lengths differ from those listed by up to 0.07 Å. The couplings are therefore averaged for all but the magnons, and then add up to: Cu +40.6 meV. In the model, parallel spins lie 54 meV per spin above this order, with the structure held.", "Cooled in UppASD, the model ends in a spiral or canted state, 4.1 meV per spin below this order. That gain is 16.8% of the cooled state's energy. In that state the Cu–Cu pairs at 3.40 Å that are parallel in this order have a mean cosine of −0.49, and the Cu–Cu pairs at 3.40 Å that are opposed in this order have a mean cosine of −0.50.", "In a classical Monte Carlo (UppASD) the cooled state orders at 95 K, against 190 K in mean field. Since that state isn't the collinear order that was calculated, neither of its temperatures is given as a value. Couplings from small turns may not hold so far from the calculated order, so they suggest only that turning some spins would lower it.", "The remaining notes are on the crystal's structure and ground state.", "In its magnetic order, a distortion strains the crystal by up to 0.2% and shifts atoms by up to 0.03 Å, which is averaged out in the structure that is given.", "Without a U, the gap in r²SCAN of a compound with moments on an open d shell can be several times too narrow."]}, "run_times": {"this_property": ["r²SCAN single point (32 atoms, 48 k-points, spin-polarised, light settings): 47 s on 16 vCPUs (Intel Xeon).", "r²SCAN single point with exchange couplings (32 atoms, 108 k-points, spin-polarised): 43 min on 16 vCPUs (AMD EPYC).", "UppASD, classical Heisenberg Monte Carlo temperature scan with the model's ground state (12 spins and 2,468 couplings per cell, supercells of some thousands of spins): 87 s on 16 vCPUs (AMD EPYC).", "Together these used 12 vCPU-hours."]}}